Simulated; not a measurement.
{"formula": "MgSO4", "space_group": "Pnma", "property": "infrared spectrum", "method": {"name": "r²SCAN, from the harmonic vibrations at Γ and the Born charges", "program": "dft", "known_error": "In our tests of r²SCAN on 200 measured infrared and Raman lines of 41 crystals, half of the frequencies were within 1.6% and nine in ten within 7%, soft ones worst, but no intensity was compared with a measurement."}, "notes": ["By symmetry, the optical modes are 9Ag + 6B1g + 9B2g + 6B3g, seen in Raman spectra alone; 11B1u + 8B2u + 11B3u, seen in infrared spectra alone; and 9Au, seen in neither.", "Only a few kinds of bond are examined in naming a mode's motion, so it may also stretch others.", "The lines are at their harmonic, transverse frequencies. Stability away from Γ wasn't calculated. Intensities are areas, averaged over directions and for a mole of the formula as it's written. A relative one has the largest as 100, and is null where symmetry forbids the line. Brackets give the direction of the field that is absorbed. Only the main shares of the kinetic energy are given.", "The remaining notes are on the crystal's structure and ground state.", "The gap in r²SCAN is typically 20 to 30% too narrow, by our tests."], "caution": "Some of these results are doubtful; see the notes after them.", "structure": {"cell": {"a": 8.611, "b": 6.66, "c": 4.756}, "sites": [["Mg", "4a", 0, 0, 0], ["S", "4c", 0.1788, 0.25, 0.476], ["O", "4c", 0.1244, 0.25, 0.7728], ["O", "4c", 0.3529, 0.25, 0.4613], ["O", "8d", 0.1249, 0.0674, 0.3367]], "relaxed_in": "r²SCAN", "starting_structure": "a measured one from the Crystallography Open Database"}, "values": {"infrared_active_lines": 30, "strongest_line_cm-1": 1192, "its_intensity_km_per_mol": 737, "total_intensity_km_per_mol": 3745, "highest_polar_longitudinal_frequency_cm-1": 1290, "lines": [{"frequency_cm-1": 87, "symmetry": "B3u (∥ a)", "relative_intensity": 0, "raman_active": false, "kinetic_energy": "O 61%, S 21%, Mg 18%", "motion": "shifts SO₄ groups"}, {"frequency_cm-1": 96, "symmetry": "Au", "relative_intensity": null, "raman_active": false, "kinetic_energy": "Mg 91%", "motion": "stretches Mg–O"}, {"frequency_cm-1": 98, "symmetry": "B2u (∥ b)", "relative_intensity": 8, "raman_active": false, "kinetic_energy": "Mg 92%", "motion": "stretches Mg–O"}, {"frequency_cm-1": 117, "symmetry": "B3g", "relative_intensity": null, "raman_active": true, "kinetic_energy": "O 70%, S 30%", "motion": "shifts SO₄ groups"}, {"frequency_cm-1": 143, "symmetry": "Au", "relative_intensity": null, "raman_active": false, "kinetic_energy": "O 61%, Mg 37%", "motion": "turns SO₄ groups"}, {"frequency_cm-1": 146, "symmetry": "B1u (∥ c)", "relative_intensity": 0, "raman_active": false, "kinetic_energy": "O 92%", "motion": "turns SO₄ groups"}, {"frequency_cm-1": 156, "symmetry": "B1g", "relative_intensity": null, "raman_active": true, "kinetic_energy": "O 74%, S 26%", "motion": "shifts SO₄ groups"}, {"frequency_cm-1": 158, "symmetry": "Ag", "relative_intensity": null, "raman_active": true, "kinetic_energy": "O 71%, S 29%", "motion": "shifts SO₄ groups"}, {"frequency_cm-1": 161, "symmetry": "Au", "relative_intensity": null, "raman_active": false, "kinetic_energy": "O 75%, S 17%"}, {"frequency_cm-1": 169, "symmetry": "Au", "relative_intensity": null, "raman_active": false, "kinetic_energy": "O 68%, Mg 16%, S 16%"}, {"frequency_cm-1": 175, "symmetry": "B2g", "relative_intensity": null, "raman_active": true, "kinetic_energy": "O 100%", "motion": "turns SO₄ groups"}, {"frequency_cm-1": 182, "symmetry": "B2u (∥ b)", "relative_intensity": 4, "raman_active": false, "kinetic_energy": "O 73%, Mg 26%", "motion": "turns SO₄ groups"}, {"frequency_cm-1": 186, "symmetry": "B3u (∥ a)", "relative_intensity": 22, "raman_active": false, "kinetic_energy": "Mg 79%, O 20%", "motion": "stretches Mg–O"}, {"frequency_cm-1": 201, "symmetry": "B2g", "relative_intensity": null, "raman_active": true, "kinetic_energy": "O 69%, S 31%", "motion": "shifts SO₄ groups"}, {"frequency_cm-1": 202, "symmetry": "B2u (∥ b)", "relative_intensity": 1, "raman_active": false, "kinetic_energy": "O 88%", "motion": "turns SO₄ groups"}, {"frequency_cm-1": 212, "symmetry": "Ag", "relative_intensity": null, "raman_active": true, "kinetic_energy": "O 74%, S 26%", "motion": "shifts SO₄ groups"}, {"frequency_cm-1": 215, "symmetry": "B1u (∥ c)", "relative_intensity": 0, "raman_active": false, "kinetic_energy": "O 65%, S 27%", "motion": "shifts SO₄ groups"}, {"frequency_cm-1": 234, "symmetry": "B1g", "relative_intensity": null, "raman_active": true, "kinetic_energy": "O 100%", "motion": "turns SO₄ groups"}, {"frequency_cm-1": 238, "symmetry": "B1u (∥ c)", "relative_intensity": 29, "raman_active": false, "kinetic_energy": "Mg 87%", "motion": "stretches Mg–O"}, {"frequency_cm-1": 239, "symmetry": "Ag", "relative_intensity": null, "raman_active": true, "kinetic_energy": "O 95%", "motion": "turns SO₄ groups"}, {"frequency_cm-1": 245, "symmetry": "B3u (∥ a)", "relative_intensity": 2, "raman_active": false, "kinetic_energy": "O 89%", "motion": "turns SO₄ groups"}, {"frequency_cm-1": 250, "symmetry": "B3g", "relative_intensity": null, "raman_active": true, "kinetic_energy": "O 96%", "motion": "turns SO₄ groups"}, {"frequency_cm-1": 254, "symmetry": "B2g", "relative_intensity": null, "raman_active": true, "kinetic_energy": "O 66%, S 34%", "motion": "shifts SO₄ groups"}, {"frequency_cm-1": 262, "symmetry": "B3g", "relative_intensity": null, "raman_active": true, "kinetic_energy": "O 100%", "motion": "turns SO₄ groups"}, {"frequency_cm-1": 281, "symmetry": "Au", "relative_intensity": null, "raman_active": false, "kinetic_energy": "Mg 68%, O 31%", "motion": "stretches Mg–O"}, {"frequency_cm-1": 283, "symmetry": "B2u (∥ b)", "relative_intensity": 8, "raman_active": false, "kinetic_energy": "Mg 76%, O 19%", "motion": "stretches Mg–O"}, {"frequency_cm-1": 300, "symmetry": "B1g", "relative_intensity": null, "raman_active": true, "kinetic_energy": "O 88%", "motion": "turns SO₄ groups"}, {"frequency_cm-1": 326, "symmetry": "B1u (∥ c)", "relative_intensity": 0, "raman_active": false, "kinetic_energy": "Mg 89%", "motion": "stretches Mg–O"}, {"frequency_cm-1": 357, "symmetry": "B3u (∥ a)", "relative_intensity": 23, "raman_active": false, "kinetic_energy": "Mg 80%, O 20%", "motion": "stretches Mg–O"}, {"frequency_cm-1": 404, "symmetry": "Au", "relative_intensity": null, "raman_active": false, "kinetic_energy": "Mg 65%, O 35%", "motion": "stretches Mg–O"}, {"frequency_cm-1": 405, "symmetry": "B3u (∥ a)", "relative_intensity": 1, "raman_active": false, "kinetic_energy": "Mg 54%, O 45%"}, {"frequency_cm-1": 416, "symmetry": "B2u (∥ b)", "relative_intensity": 15, "raman_active": false, "kinetic_energy": "Mg 64%, O 36%", "motion": "stretches Mg–O"}, {"frequency_cm-1": 423, "symmetry": "B1u (∥ c)", "relative_intensity": 5, "raman_active": false, "kinetic_energy": "O 59%, Mg 39%"}, {"frequency_cm-1": 443, "symmetry": "Ag", "relative_intensity": null, "raman_active": true, "kinetic_energy": "O 99%", "motion": "bends SO₄ groups"}, {"frequency_cm-1": 468, "symmetry": "B2g", "relative_intensity": null, "raman_active": true, "kinetic_energy": "O 99%", "motion": "bends SO₄ groups"}, {"frequency_cm-1": 492, "symmetry": "B2u (∥ b)", "relative_intensity": 1, "raman_active": false, "kinetic_energy": "O 96%", "motion": "bends SO₄ groups"}, {"frequency_cm-1": 494, "symmetry": "B1g", "relative_intensity": null, "raman_active": true, "kinetic_energy": "O 99%", "motion": "bends SO₄ groups"}, {"frequency_cm-1": 495, "symmetry": "B3u (∥ a)", "relative_intensity": 7, "raman_active": false, "kinetic_energy": "O 61%, Mg 38%", "motion": "stretches Mg–O"}, {"frequency_cm-1": 498, "symmetry": "Au", "relative_intensity": null, "raman_active": false, "kinetic_energy": "O 92%", "motion": "bends SO₄ groups"}, {"frequency_cm-1": 498, "symmetry": "B1u (∥ c)", "relative_intensity": 10, "raman_active": false, "kinetic_energy": "O 52%, Mg 43%", "motion": "stretches Mg–O"}, {"frequency_cm-1": 505, "symmetry": "B3g", "relative_intensity": null, "raman_active": true, "kinetic_energy": "O 100%", "motion": "bends SO₄ groups"}, {"frequency_cm-1": 592, "symmetry": "B2g", "relative_intensity": null, "raman_active": true, "kinetic_energy": "O 79%, S 21%", "motion": "bends SO₄ groups"}, {"frequency_cm-1": 596, "symmetry": "Ag", "relative_intensity": null, "raman_active": true, "kinetic_energy": "O 74%, S 26%", "motion": "bends SO₄ groups"}, {"frequency_cm-1": 598, "symmetry": "B1u (∥ c)", "relative_intensity": 10, "raman_active": false, "kinetic_energy": "O 74%, S 25%", "motion": "bends SO₄ groups"}, {"frequency_cm-1": 600, "symmetry": "B3u (∥ a)", "relative_intensity": 2, "raman_active": false, "kinetic_energy": "O 71%, S 26%", "motion": "bends SO₄ groups"}, {"frequency_cm-1": 607, "symmetry": "Ag", "relative_intensity": null, "raman_active": true, "kinetic_energy": "O 74%, S 26%", "motion": "bends SO₄ groups"}, {"frequency_cm-1": 615, "symmetry": "B3u (∥ a)", "relative_intensity": 2, "raman_active": false, "kinetic_energy": "O 71%, S 25%", "motion": "bends SO₄ groups"}, {"frequency_cm-1": 619, "symmetry": "B2g", "relative_intensity": null, "raman_active": true, "kinetic_energy": "O 76%, S 24%", "motion": "bends SO₄ groups"}, {"frequency_cm-1": 630, "symmetry": "B1u (∥ c)", "relative_intensity": 0, "raman_active": false, "kinetic_energy": "O 70%, S 22%", "motion": "bends SO₄ groups"}, {"frequency_cm-1": 675, "symmetry": "B3g", "relative_intensity": null, "raman_active": true, "kinetic_energy": "O 75%, S 25%", "motion": "bends SO₄ groups"}, {"frequency_cm-1": 688, "symmetry": "B2u (∥ b)", "relative_intensity": 19, "raman_active": false, "kinetic_energy": "O 68%, S 25%", "motion": "bends SO₄ groups"}, {"frequency_cm-1": 692, "symmetry": "B1g", "relative_intensity": null, "raman_active": true, "kinetic_energy": "O 83%, S 17%", "motion": "bends SO₄ groups"}, {"frequency_cm-1": 710, "symmetry": "Au", "relative_intensity": null, "raman_active": false, "kinetic_energy": "O 73%, S 19%", "motion": "bends SO₄ groups"}, {"frequency_cm-1": 1001, "symmetry": "B2g", "relative_intensity": null, "raman_active": true, "kinetic_energy": "O 92%", "motion": "stretches S–O"}, {"frequency_cm-1": 1002, "symmetry": "B1u (∥ c)", "relative_intensity": 11, "raman_active": false, "kinetic_energy": "O 87%", "motion": "stretches S–O"}, {"frequency_cm-1": 1008, "symmetry": "Ag", "relative_intensity": null, "raman_active": true, "kinetic_energy": "O 87%", "motion": "stretches S–O"}, {"frequency_cm-1": 1010, "symmetry": "B3u (∥ a)", "relative_intensity": 20, "raman_active": false, "kinetic_energy": "O 89%", "motion": "stretches S–O"}, {"frequency_cm-1": 1039, "symmetry": "Ag", "relative_intensity": null, "raman_active": true, "kinetic_energy": "O 61%, S 39%", "motion": "stretches S–O antisymmetrically"}, {"frequency_cm-1": 1059, "symmetry": "B3u (∥ a)", "relative_intensity": 77, "raman_active": false, "kinetic_energy": "O 57%, S 42%", "motion": "stretches S–O antisymmetrically"}, {"frequency_cm-1": 1097, "symmetry": "B1u (∥ c)", "relative_intensity": 25, "raman_active": false, "kinetic_energy": "O 58%, S 41%", "motion": "stretches S–O antisymmetrically"}, {"frequency_cm-1": 1119, "symmetry": "B2g", "relative_intensity": null, "raman_active": true, "kinetic_energy": "O 60%, S 40%", "motion": "stretches S–O antisymmetrically"}, {"frequency_cm-1": 1130, "symmetry": "Ag", "relative_intensity": null, "raman_active": true, "kinetic_energy": "O 66%, S 34%", "motion": "stretches S–O antisymmetrically"}, {"frequency_cm-1": 1139, "symmetry": "B1u (∥ c)", "relative_intensity": 83, "raman_active": false, "kinetic_energy": "O 67%, S 33%", "motion": "stretches S–O antisymmetrically"}, {"frequency_cm-1": 1168, "symmetry": "B3u (∥ a)", "relative_intensity": 20, "raman_active": false, "kinetic_energy": "O 63%, S 36%", "motion": "stretches S–O antisymmetrically"}, {"frequency_cm-1": 1192, "symmetry": "B2u (∥ b)", "relative_intensity": 100, "raman_active": false, "kinetic_energy": "O 60%, S 40%", "motion": "stretches S–O antisymmetrically"}, {"frequency_cm-1": 1212, "symmetry": "B2g", "relative_intensity": null, "raman_active": true, "kinetic_energy": "O 59%, S 41%", "motion": "stretches S–O antisymmetrically"}, {"frequency_cm-1": 1219, "symmetry": "Au", "relative_intensity": null, "raman_active": false, "kinetic_energy": "O 57%, S 43%", "motion": "stretches S–O antisymmetrically"}, {"frequency_cm-1": 1223, "symmetry": "B3g", "relative_intensity": null, "raman_active": true, "kinetic_energy": "O 59%, S 41%", "motion": "stretches S–O antisymmetrically"}, {"frequency_cm-1": 1259, "symmetry": "B1g", "relative_intensity": null, "raman_active": true, "kinetic_energy": "O 56%, S 44%", "motion": "stretches S–O antisymmetrically"}]}, "measured": ["The measured highest Raman-active phonon that isn't an LO mode is 1256 cm⁻¹, by Raman spectroscopy, on a powder (Wang et al., Geochimica et Cosmochimica Acta, 2006).", "A measured frequency includes anharmonicity, which a harmonic one leaves out, and a mode that the measurement doesn't see can lie higher."], "ground_state": {"method": "r²SCAN", "program": "dft", "energy_above_hull_meV_per_atom": 5, "magnetic_order": "none"}, "notes_on_the_results": {"notes": ["The second strongest line, at 1139 cm⁻¹, is 83% as strong as the strongest, so a small error could make them change places.", "The Born charges, as means over directions and each element's atoms, are 2.30 for Mg, 3.62 for S and −1.48 for O. A line's dipole needn't follow from the mean Born charges, since their principal values run from −2.51 to −0.92 for O.", "The remaining notes are on the crystal's structure and ground state.", "The crystal lies 5 meV per atom above another structure of this formula, a measured one (COD 2300128) in space group Cmcm."]}, "run_times": {"this_property": ["r²SCAN DFPT Γ-point phonons, permittivity and Born charges with their ground state (24 atoms, 36 k-points, further k-points of its own for the field's response): 1.9 min on 4 vCPUs (Intel Xeon 6975P-C)."]}}